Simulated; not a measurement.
{"molecule": "Rh(EtCp)(C2H4)2", "what": "The cross section and rate for the ionisation of (ethylcyclopentadienyl)bis(ethylene)rhodium by electrons, with its polarisability, in the gas", "formula": "C11H17Rh", "ligands": {"EtCp": "ethylcyclopentadienyl", "C2H4": "ethylene"}, "about": "Each species is calculated as one molecule in vacuum, in its lowest form found. Molecules are chosen to fill series, and some have never been made.", "series": ["The ions of Rh(C2H4)2X, in the gas", "The ions of Rh(EtCp)(C2H4)ₙ, in the gas"], "method": {"structure": "The lowest form found of the neutral, a singlet, from starts that the learned potential OrbMol-v2 proposed. It was relaxed in ωB97X-D3(BJ), in PySCF.", "cross_section": "The binary-encounter-Bethe (BEB) model of Kim and Rudd (Phys. Rev. A 50, 3954), a formula with no fitted constant, on the binding and kinetic energies of Hartree–Fock orbitals from PySCF 2.15.1. Those are in def2-TZVP. The level with the largest share (98%) of the orbital that ωB97X-D3(BJ)'s ion lacks is moved to ωB97M-V's vertical ionisation energy, as is any that lies above that, and the others keep Hartree–Fock's energies, which are often too deep. The rates depend strongly on those levels, so they're rougher than the peak. It's the total over all the ions that a collision gives, but leaves out excitation followed by autoionisation. Orbitals of like energies are listed together. Atoms beyond Ne have that basis uncontracted, and SBKJC core potentials, after Huo and Kim (Chem. Phys. Lett. 319, 576). Ionisation from those cores is left out.", "on_G₀W₀'s_levels": "The same sum, on ωB97X-D3(BJ)'s orbitals in that basis, with their binding energies from PySCF's G₀W₀ (density-fitted, by analytic continuation), and with no level moved. Each estimates a band of the photoelectron spectrum, without spin–orbit coupling, though beyond about 20 eV a real band often breaks up into satellites. Levels that DFT puts deeper than 40 eV only keep DFT's energies, and are marked so. A level's make-up is Löwdin's, in the free atoms' orbitals.", "dipole_and_polarisability": "ωB97M-V without its VV10 term, in PySCF, with all electrons in x2c-TZVPPall and diffuse functions. The polarisability is the electronic part alone, from the dipole in small static fields."}, "checks_against_measurements": ["On 1 measured peak cross section of a transition metal's compound, BEB on Hartree–Fock's levels is off by 0.30 Å² (2.0%), but that is too few to judge. BEB on G₀W₀'s levels is off by 9.7%.", "The rates, and the cross sections away from the peak, aren't checked.", "On 23 measured first photoelectron bands of transition metals' compounds (mostly closed shells), G₀W₀ is off by a mean of 0.25 eV (2.6%) and at most 0.7 eV, which passes the limit of 5% that was set beforehand. Their deeper levels aren't checked.", "On 16 measured polarisabilities (of hydrides, halides, three metallocenes and OsO4), ωB97M-V is off by a mean of 0.31 Å³ (3.6%), which passes the limit of 6% that was set beforehand, as do its trends. It had no case like this one, so this counts as unchecked."], "vertical_ionisation_energy_eV": {"ωB97M-V": 7.22, "PBE0-D3(BJ)": 7.12, "r²SCAN-D4": 7.09, "B2GP-PLYP-D3(BJ)": 7.21}, "Hartree–Fock_orbitals_[binding_eV,kinetic_eV,electrons]": [[7.3, 36.5, 2, "moved to the ionisation energy"], [9.0, 31.2, 2], [10.3, 61.6, 2], [10.6, 57.2, 2], [10.6, 63.1, 2], [11.0, 49.5, 2], [11.2, 41.3, 2], [11.8, 53.8, 2], [13.1, 32.2, 4], [13.5, 33.5, 4], [14.0, 28.1, 2], [14.6, 32.6, 4], [14.9, 33.6, 2], [15.2, 33.5, 2], [15.8, 32.4, 4], [16.0, 32.2, 2], [16.3, 26.4, 2], [16.8, 24.5, 2], [17.7, 25.5, 2], [18.7, 31.7, 2], [19.8, 32.0, 2], [20.3, 35.3, 2], [21.3, 34.6, 2], [21.8, 32.8, 2], [23.1, 35.9, 2], [26.0, 40.6, 4], [27.7, 38.8, 4], [28.6, 36.4, 2], [32.0, 38.1, 2], [64.1, 64.9, 6], [101.6, 43.3, 2], [305.6, 435.9, 22]], "BEB_cross_section_Å²": {"8 eV": 0.204, "10 eV": 0.912, "12 eV": 2.25, "15 eV": 5.2, "20 eV": 11.7, "30 eV": 21.6, "50 eV": 29.9, "70 eV": 31.8, "100 eV": 31.0, "200 eV": 24.8, "500 eV": 14.6, "1000 eV": 8.89}, "its_peak": {"eV": 75, "Å²": 31.8}, "BEB_rate_coefficient_for_Maxwellian_electrons_m³_per_s": {"kT = 2 eV": {"value": 1.3e-15, "with_the_methods'_highest_and_lowest_ionisation_energies": [1.3e-15, 1.4e-15]}, "kT = 3 eV": {"value": 8.2e-15, "with_the_methods'_highest_and_lowest_ionisation_energies": [8.2e-15, 8.4e-15]}, "kT = 5 eV": {"value": 4.6e-14, "with_the_methods'_highest_and_lowest_ionisation_energies": [4.6e-14, 4.6e-14]}, "kT = 10 eV": {"value": 2.2e-13, "with_the_methods'_highest_and_lowest_ionisation_energies": [2.2e-13, 2.2e-13]}}, "on_G₀W₀'s_levels": {"G₀W₀_levels_[binding_eV,kinetic_eV,electrons,make-up]": [[7.2, 39.6, 2, "78% C 2p"], [7.9, 69.0, 2, "85% Rh 4d"], [8.4, 65.0, 2, "69% Rh 4d, 23% C 2p"], [8.7, 35.3, 2, "87% C 2p"], [8.9, 62.1, 2, "73% Rh 4d, 20% C 2p"], [10.0, 49.1, 2, "49% C 2p, 43% Rh 4d"], [10.4, 36.0, 2, "80% C 2p"], [10.6, 44.4, 2, "67% C 2p, 27% Rh 4d"], [11.9, 32.1, 2, "50% C 2p, 43% H 1s"], [12.3, 34.0, 4, "66% C 2p, 31% H 1s"], [12.7, 31.1, 4, "63% C 2p, 32% H 1s"], [13.4, 34.9, 4, "74% C 2p, 21% H 1s"], [13.5, 31.2, 2, "78% C 2p"], [13.9, 34.0, 2, "72% C 2p, 22% H 1s"], [14.3, 33.8, 4, "63% C 2p, 24% H 1s"], [14.5, 31.0, 2, "69% C 2p, 21% H 1s"], [14.8, 27.1, 2, "67% C 2p, 28% H 1s"], [15.5, 25.2, 2, "68% C 2p, 25% H 1s"], [15.9, 25.1, 2, "65% C 2p, 26% H 1s"], [16.8, 33.1, 2, "60% C 2p, 20% H 1s"], [17.7, 31.5, 2, "51% C 2p, 26% H 1s"], [18.0, 36.0, 2, "51% C 2p, 24% C 2s"], [18.7, 35.5, 2, "35% C 2s, 34% H 1s"], [19.2, 33.6, 2, "36% H 1s, 35% C 2s"], [20.4, 36.7, 2, "38% C 2s, 31% C 2p"], [22.4, 41.5, 4, "54% C 2s, 29% C 2p"], [23.6, 39.6, 4, "62% C 2s, 21% H 1s"], [24.7, 37.2, 2, "59% C 2s, 20% C 2p"], [27.0, 38.7, 2, "64% C 2s, 24% C 2p"], [56.4, 65.2, 6, "98% Rh 4p", "DFT's"], [89.7, 43.9, 2, "95% Rh 4s", "DFT's"], [279.7, 435.5, 22, "99% C 1s", "DFT's"]], "BEB_cross_section_Å²": {"8 eV": 0.208, "10 eV": 1.54, "12 eV": 3.59, "15 eV": 7.9, "20 eV": 16.0, "30 eV": 27.4, "50 eV": 36.2, "70 eV": 37.8, "100 eV": 36.4, "200 eV": 28.7, "500 eV": 16.8, "1000 eV": 10.1}, "its_peak": {"eV": 71, "Å²": 37.8}, "BEB_rate_coefficient_for_Maxwellian_electrons_m³_per_s": {"kT = 2 eV": 2e-15, "kT = 3 eV": 1.2e-14, "kT = 5 eV": 6.4e-14, "kT = 10 eV": 2.9e-13}, "agreement": "Its first level, at 7.20 eV, is within 1% of ωB97M-V's vertical ionisation energy without its spin–orbit shift. Its peak is 19% above that on Hartree–Fock's levels, and its rate at kT = 3 eV is 48% above theirs."}, "in_ωB97M-V": {"dipole_moment_D": 1.05, "mean_polarisability_Å³": 23.7}, "atoms_in_ωB97X-D3(BJ)_Å": "Rh 0.000 0.000 0.000; C 0.979 -2.023 0.307; C -0.386 -2.247 0.012; C -1.401 -2.963 0.861; C -1.130 -2.876 2.361; C -0.635 -1.682 -1.294; C 0.582 -1.168 -1.824; C 1.566 -1.314 -0.799; H 1.495 -2.307 1.223; H -1.436 -4.022 0.548; H -2.399 -2.553 0.633; H -1.073 -1.824 2.683; H -0.176 -3.360 2.624; H -1.925 -3.377 2.936; H -1.598 -1.706 -1.806; H 0.725 -0.715 -2.803; H 2.610 -1.006 -0.868; C -1.766 0.607 0.970; C -1.693 1.210 -0.309; H -2.418 -0.260 1.125; H -1.600 1.208 1.868; H -1.465 2.275 -0.398; H -2.288 0.811 -1.137; C 1.100 1.166 1.364; C 1.163 1.752 0.078; H 1.950 0.587 1.740; H 0.490 1.627 2.146; H 2.061 1.629 -0.537; H 0.599 2.664 -0.136", "run_times": ["ωB97X-D3(BJ) relaxations of a neutral species, with its vibrations, and its single points in four functionals and with spin–orbit coupling, and its ions at that structure, its Hartree–Fock orbitals and its dipole in small fields, in PySCF (29 atoms): 1,588 s on 16 vCPUs (Intel Xeon).", "ωB97X-D3(BJ) single points of a neutral and its cation, with the neutral's Hartree–Fock orbitals and G0W0 levels, in PySCF (29 atoms): 285 s on 16 vCPUs (AMD EPYC)."]}